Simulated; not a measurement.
{"formula": "Mg2In2SeS4", "space_group": "P-3m1", "property": "band gap under pressure", "method": {"name": "r²SCAN+rVV10, from cells of slightly less and more volume with the shape and atoms relaxed, at 0 K", "program": "dft", "known_error": "In our tests of r²SCAN on nine mostly stiff crystals without moments, the gap's dE/d ln V was on average 1.0 eV from the measured one and its dE/dP 7 meV per GPa, though a soft crystal's error per GPa can be many times that."}, "notes": ["Its molecules, chains or layers are only weakly bound to one another, so the modulus, and any slope per GPa, is rough."], "caution": "The crystal's structure or ground state is in some doubt; see the notes after the results.", "values": {"gap_slope_with_pressure_meV_per_GPa": 52.5, "gap_slope_with_log_volume_eV": -2.15, "least_direct_gap_slope_with_log_volume_eV": -2.15, "hydrostatic_bulk_modulus_GPa": 40.9}, "structure": {"cell": {"a": 3.889, "c": 15.75}, "sites": [["Mg", "2d", "1/3", "2/3", 0.1013], ["In", "2d", "1/3", "2/3", 0.6676], ["Se", "1a", 0, 0, 0], ["S", "2d", "1/3", "2/3", 0.4038], ["S", "2d", "1/3", "2/3", 0.8187]], "relaxed_in": "r²SCAN+rVV10", "starting_structure": "a calculated one, made by putting other elements into a structure from the Materials Project or the Crystallography Open Database and relaxing it with the learned potential PET-OMat"}, "ground_state": {"method": "r²SCAN+rVV10", "program": "dft", "energy_above_hull_meV_per_atom": 55, "band_gap_eV": 0.93, "magnetic_order": "none"}, "notes_on_the_results": {"notes": ["With 2% less and more volume (steps of 0.02 in ln V), and the shape and atoms relaxed, the pressure changes by +0.93 and −0.71 GPa, which is a bulk modulus of 40.9 GPa. Each 1% of volume changes a by 0.23% and c by 0.54%.", "The r²SCAN+rVV10 gap changes by +49 meV when squeezed and by −37 meV when stretched, so dE/d ln V is −2.15 eV and dE/dP is 52.5 meV per GPa.", "The gap stays direct, so the least direct gap has nearly the same slope.", "The remaining notes are on the crystal's structure and ground state.", "At its size, the gap in r²SCAN+rVV10 is typically 20 to 40% too narrow, by our tests, and can be under half the real one."]}, "run_times": {"this_property": ["r²SCAN+rVV10 relaxation in a fixed cell, 7 runs (9 atoms, 225 k-points): from 6 s (1 step) to 12 s (5 steps) on 16 vCPUs (AMD EPYC), summing to 65 s.", "r²SCAN+rVV10 single point with band energies, 3 runs (9 atoms, 144 k-points, bands at 33 k-points): 12 to 13 s each on 4 vCPUs (AMD EPYC), summing to 38 s.", "Together these used 20 vCPU-minutes."]}}